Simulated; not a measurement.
{"step": "Rh(EtCp)(cod)* → Rh(EtCp)* + cod*", "covered_by": "NH*, 9 in the cell, or 5.7 a nm²", "abbreviations": {"EtCp": "ethylcyclopentadienyl, C7H9", "cod": "1,5-cyclooctadiene, C8H12"}, "face": "Rh(111)", "about": "Part of a network of reactions for the thermal atomic layer deposition of Rh on itself. The slab was cut from the crystal at rev-vdW-DF2's lattice (a = 3.811 Å), and is 6.6 Å thick, with its lowest 50% of atoms held. In rev-vdW-DF2's tests of this slab with Cl, CO and an adatom, a finer k-mesh than the energies' moved an energy of adsorption by up to 0.01 eV (0.6%), a wider cell (where the site was the same) by 0.04 eV (2.1%), and more held layers by 0.06 eV (3.0%), where the percentages are of those energies' mean size. The clean slab has no moment in rev-vdW-DF2, but r²SCAN+rVV10 has a magnetic state that is 3 meV an atom lower, which isn't used.", "method": "Plane-wave PAW DFT in our DFT code. rev-vdW-DF2 made the structures and vibrations, from starts that learned potentials proposed, and r²SCAN+rVV10, optB88-vdW and RPBE are single points on those structures. optB88-vdW is close kin to rev-vdW-DF2, so their agreement shows little. RPBE has no dispersion, so it binds large fragments too weakly, to the slab and to each other. A star marks what is adsorbed. Energies are electronic, with no zero-point energy unless they say so. PET-MAD ran with D3 dispersion. The slab is Rh100, with its lowest 50 atoms held, in a cell of 1.57 nm² by 27.5 Å, with a dipole correction. Its k-mesh is 2×2 shifted for structures and 3×3 for energies, which are extrapolated from a Gaussian smearing of 0.2 eV. Each energy had a search for lower electronic states. rev-vdW-DF2's also tested for a magnet, and the other methods have spin only where it found one. In a bond or a structure the slab's atoms are marked (s) and the layer's (l), and z is from the slab's highest atom under the layer alone. Atoms count as bonded within 1.22 times the sum of their covalent radii plus 0.1 Å, and hollows of different stacking aren't told apart. Wavenumbers are with the slab held still, so by the reduced mass the stretch of a bond to one of its atoms is too low, by up to about half where that atom is much the lighter. The layer is held still too, so the stretch of a heavy atom's bond to one of its light atoms can be several times too low. The layer's copies are spectators, and whatever the equation names is added to them. Every structure has that same count, which stay whole on the slab but are arranged anew, and its energy is taken against the layer alone, as its own search arranged it, which needn't be the lowest way. What is added can squeeze the spectators into the rest of a small cell, which can cost more than on a wide face at this coverage. Only a metal atom that is added, bare or in a complex, may bond to spectators, and not if one of its ligands is their like. Any other bond to one counts as another species, and so as another step. Whether such a layer would form, or last at a process's temperature, isn't tested here. Each reactant and product is at its lowest found, in a cell of its own with the whole layer. But Rh(EtCp)(cod)* was sought by landing the free molecule, so a lower form may lie behind a barrier. A path may pass through such a form, and the values still count from the given one.", "the_layer_alone_in_rev-vdW-DF2": {"copies_by_their_bonds": {"N to 3 Rh": 9}}, "search": "The learned potential PET-MAD began 32 scans, tried tops in 48 further arrangements of the spectators, and refined the lowest. DFT tried 1 of its lowest paths, and a lower one may exist. Moves between sites, of the spectators too, are taken to be faster than the step.", "known_errors": ["Against 15 barriers of small molecules on Ru, Rh, Ir and NiAl, derived from measurements (three are those of functionals that match molecular beams, one of them RPBE), the mean absolute error was 0.41 eV (46% of the mean size) in rev-vdW-DF2, 0.50 (55%) in r²SCAN+rVV10, 0.35 (39%) in optB88-vdW and 0.16 (18%) in RPBE. On average rev-vdW-DF2 put the 7 from the gas 0.56 eV (77%) too low, the 5 splittings on the surface 0.29 eV (31%) too low and the 3 recombinations 0.28 eV (22%) too high. In rev-vdW-DF2, 29 differences between them of over 0.2 eV (0.87 on average) were 58% off, and 86% had the right sign. So rev-vdW-DF2 missed our pass mark (0.2 eV and 25%, with differences under 50% off and 85% right in sign). RPBE met it. Trends between faces are barely tested. No measured case had a halogen, a precursor or a large ligand, or was on Mo or a silicide.", "In all 26 whole reactions that were checked against tabulated enthalpies (of metal halides, carbonyls and RuO₄), all four methods put the way from the gaseous precursor to the film too far uphill, by a mean 1.6 to 1.9 eV a molecule (47% to 57% of the mean size). Their spread doesn't show this error, and how it's shared among the steps is unknown.", "That check is of clean faces. Among spectators only two values were checked, water's binding among O on Ru and CO's barrier to burning among O on Rh (with 0.44 of a layer, against the measured 0.5), and the mean absolute error was 0.18 eV (20% of the mean size) in rev-vdW-DF2, 0.33 (37%) in r²SCAN+rVV10, 0.18 (21%) in optB88-vdW and 0.27 (30%) in RPBE. These are too few for a pass.", "A lower arrangement may exist. A fragment that is no step's reactant has seldom had such a start.", "Of 161 random states and tops on covered faces, a search twice as long from another seed found one lower by over 0.1 eV for 29 (18%), by 1.12 eV at most, and only a higher one for 25. It found one for 1 of the 2 that had none.", "In 14 random cases with no spin in the narrower cells, VASP's r²SCAN+rVV10 gave the saddles' heights over their two ends within 0.008 eV of this program's on average (1.0% of their mean size), and 0.04 eV at worst."], "outcome": "The top is a saddle that was converged on DFT's forces, with a negative curvature along its mode. DFT relaxations from its two sides gave the structures before and after it. Those could stop at 0.05 eV/Å, so either may be a shelf and no true minimum. It's the highest point of a path of several stages, not all of which DFT followed. The reactants are still whole on both sides of this saddle, so it only changes how they're bound. A further search went on from there towards the products, and its top lies 0.70 eV lower in rev-vdW-DF2.", "top_above_the_reactants_eV": {"covered": {"rev-vdW-DF2": 2.66, "r²SCAN+rVV10": 2.71, "optB88-vdW": 2.53, "RPBE": 3.14, "range": "0.61 eV, 22% of their mean size (0.18 eV without RPBE)"}, "clean": {"rev-vdW-DF2": 1.54, "r²SCAN+rVV10": 1.59, "optB88-vdW": 1.46, "RPBE": 1.86}}, "top_above_the_free_molecule_eV": {"covered": {"rev-vdW-DF2": 1.66, "r²SCAN+rVV10": 1.44, "optB88-vdW": 1.28, "RPBE": 3.6, "range": "2.32 eV, 116% of their mean size (0.38 eV without RPBE)", "signs": "agree"}, "clean": {"rev-vdW-DF2": -0.02, "r²SCAN+rVV10": -0.37, "optB88-vdW": -0.16, "RPBE": 2.23}}, "rise_of_the_top_from_the_clean_face_eV": {"rev-vdW-DF2": 1.68, "r²SCAN+rVV10": 1.81, "optB88-vdW": 1.45, "RPBE": 1.38, "range": "0.43 eV, 27% of their mean size (0.36 eV without RPBE)", "signs": "agree"}, "rates": {"about": "By transition-state theory, at kT/h over the highest in free energy of the top and the two sides, with no tunnelling, diffusion or count of equivalent paths. Where two fragments meet, a constant is per site, and is to be multiplied by both coverages. The adsorbate's atoms vibrate harmonically on a rigid slab, with imaginary modes and those under 50 cm⁻¹ raised to that, which understates the entropy of what is loosely bound. They leave out the layer's own vibrations and the entropy of its arrangements. The products apart have no energy here, so no rise to them is counted.", "°C": [200, 300, 400], "forward": {"rev-vdW-DF2_zero_point_change_to_the_top_eV": -0.08, "rev-vdW-DF2_prefactor_over_the_top_at_300_°C_per_s": "1.1e+13", "log10_rate_constant_per_s": {"rev-vdW-DF2": [-14.5, -9.6, -6.2], "r²SCAN+rVV10": [-15.0, -10.0, -6.5], "optB88-vdW": [-13.1, -8.4, -5.2], "RPBE": [-19.6, -13.8, -9.8], "range": [6.5, 5.4, 4.6], "range_without_RPBE": [1.9, 1.6, 1.3]}}, "from_the_gas": {"about": "Of an ideal gas that is trapped at every collision, and then either leaves or takes this step, on 15 sites a nm². It assumes a free way to where the path begins, which may be a ready hole in the layer, so the real chance may be orders of magnitude lower.", "collisions_per_site_and_s_at_10_Pa": [4600.0, 4200.0, 3900.0], "log10_chance_per_collision_if_the_way_in_is_free": {"rev-vdW-DF2": [-22.8, -19.6, -17.3], "r²SCAN+rVV10": [-20.6, -17.7, -15.7], "optB88-vdW": [-18.9, -16.3, -14.5], "RPBE": [-43.6, -36.7, -31.9], "range": [24.7, 20.4, 17.4], "range_without_RPBE": [3.9, 3.3, 2.8]}}}, "in_rev-vdW-DF2": {"apart": {"Rh(EtCp)(cod)*": "it lies clear of the slab"}, "along_the_path": {"before": {"eV_against_the_top_on_the_structures_mesh": -2.15, "parting_Rh1–C20_Å": 2.12, "bonded": "it lies clear of the slab"}, "top": {"eV_against_the_top_on_the_structures_mesh": 0.0, "parting_Rh1–C20_Å": 2.15, "bonded": "no bond to the slab"}, "after": {"eV_against_the_top_on_the_structures_mesh": -0.17, "parting_Rh1–C20_Å": 2.21, "bonded": "Rh to 1 Rh"}}, "at_the_top": {"bonds_to_the_slab_Å": "none, and the nearest contact is 2.43 Å", "own_bonds_Å": {"C2–C6": 1.53, "Rh1–C9": 2.22, "C6–C9": 1.5, "Rh1–C10": 2.22, "C9–C10": 1.46, "Rh1–C12": 2.31, "C10–C12": 1.41, "Rh1–C14": 2.29, "C12–C14": 1.43, "Rh1–C16": 2.33, "C9–C16": 1.42, "C14–C16": 1.43, "Rh1–C18": 2.2, "Rh1–C20": 2.15, "C18–C20": 1.41, "C20–C22": 1.52, "C22–C25": 1.54, "C25–C28": 1.5, "C28–C30": 1.35, "C30–C32": 1.5, "C18–C35": 1.51, "C32–C35": 1.55}, "bader_charge_e": 0.17, "bader_charges_e": {"Rh1": 0.4, "C2": 0.02, "C6": 0.07, "C9": -0.07, "C10": -0.08, "C12": -0.08, "C14": -0.12, "C16": -0.08, "C18": -0.1, "C20": -0.08, "C22": 0.06, "C25": 0.05, "C28": -0.05, "C30": -0.07, "C32": 0.05, "C35": 0.02}, "work_function_eV": {"the_layer_alone": 3.68, "with_it": 3.16}, "moment_of_the_cell_μB": 0.41, "wavenumbers_cm-1": "99i 33 40 47 61 78 83 88 97 119 130 142 157 186 208 213 222 245 265 267 304 311 336 374 404 421 481 485 505 542 632 640 668 724 732 742 748 764 776 795 814 829 838 856 866 868 883 958 963 970 987 993 1000 1004 1023 1031 1034 1052 1058 1089 1149 1177 1180 1181 1210 1214 1228 1243 1248 1288 1291 1308 1322 1330 1339 1342 1355 1370 1382 1391 1403 1420 1424 1428 1437 1444 1453 1458 1468 1630 2855 2872 2891 2897 2931 2939 2946 2948 2957 2974 2988 2995 2996 3001 3003 3014 3024 3034 3034 3117 3140", "to_the_nearest_spectators_Å": ["H34–H(l) 2.01", "H3–H(l) 2.12", "H19–H(l) 2.31"], "structure_Å": "Rh1 0.00 0.00 3.51; C2 -3.62 -0.75 3.89; H3 -3.32 0.30 3.87; H4 -4.66 -0.81 4.26; H5 -3.60 -1.12 2.85; C6 -2.68 -1.55 4.79; H7 -2.67 -1.11 5.81; H8 -3.07 -2.58 4.92; C9 -1.27 -1.65 4.28; C10 -0.07 -1.54 5.10; H11 -0.06 -1.29 6.16; C12 1.05 -1.89 4.31; H13 2.09 -1.89 4.62; C14 0.56 -2.15 2.99; H15 1.18 -2.44 2.13; C16 -0.86 -2.10 3.00; H17 -1.51 -2.35 2.15; C18 -0.79 2.03 3.79; H19 -1.79 1.98 3.33; C20 -0.64 1.38 5.03; H21 -1.55 0.91 5.42; C22 0.35 1.75 6.13; H23 0.35 2.84 6.26; H24 -0.05 1.35 7.08; C25 1.79 1.23 5.99; H26 2.42 1.74 6.74; H27 1.81 0.16 6.28; C28 2.46 1.35 4.65; H29 3.20 0.57 4.42; C30 2.35 2.35 3.76; H31 2.98 2.31 2.86; C32 1.40 3.51 3.86; H33 1.35 3.88 4.90; H34 1.83 4.33 3.26; C35 -0.02 3.24 3.31; H36 -0.64 4.13 3.53; H37 0.04 3.21 2.20; H(l) 1.12 5.85 2.15; H(l) -4.23 1.13 2.15; H(l) -2.74 3.73 2.15"}}, "notes": ["Rh(EtCp)(cod)* is bound differently on the clean face (C to 1 Rh (×2)), so the two faces' values are of unlike states.", "On the clean face, the reactants are still whole on both sides of the saddle, so it only changes how they're bound.", "In RPBE the reactant lies above the free molecule at this structure, so barriers and rates from that state mean little there."], "doubts": ["Some of these results are doubtful; see the notes after them."], "notes_on_the_results": {"doubts": ["The top has a moment, but r²SCAN+rVV10 would make the whole slab a magnet. So that method ran without spin, and its energy includes rev-vdW-DF2's change with spin, of -0.01 eV."]}, "run_times": ["a search for a fragment's layers with the learned potential PET-MAD (162 atoms): 2,649 s on 16 vCPUs (AMD EPYC).", "anneals by molecular dynamics, and relaxations with a learned potential, and not DFT (118 atoms): 111 s on one shared H100.", "relaxations with a learned potential, and not DFT (118 atoms): 1 s on one shared H100.", "rev-vdW-DF2 relaxation of a slab in our DFT code, 4 runs (118 atoms): 83 to 121 s each on 16 vCPUs (AMD EPYC).", "rev-vdW-DF2 single point on a slab in our DFT code, with a search for lower electronic states, 4 runs (118 to 155 atoms): 78 to 1,152 s each on 16 vCPUs (AMD EPYC).", "a search for a fragment's poses with the learned potential PET-MAD (137 atoms): 1,999 s on 16 vCPUs (Intel Xeon).", "a search for a step's saddles with the learned potential PET-MAD, 3 runs (137 to 155 atoms): 4,266 to 6,809 s each on 16 vCPUs (AMD EPYC, Intel Xeon).", "a search for a fragment's poses among spectators with the learned potential PET-MAD (155 atoms): 730 s on 16 vCPUs (AMD EPYC).", "a run of our DFT code that needed more memory (155 atoms): 3,197 s on 16 vCPUs (AMD EPYC).", "rev-vdW-DF2 search for a saddle and its ends in our DFT code, with the learned potential PET-MAD choosing the steps (155 atoms): 3,562 s on 32 vCPUs (AMD EPYC).", "r²SCAN+rVV10 single point on a slab in our DFT code, with a search for lower electronic states, 2 runs (118 to 155 atoms): 411 to 729 s each on 16 vCPUs (AMD EPYC, Intel Xeon).", "optB88-vdW single point on a slab in our DFT code, with a search for lower electronic states (118 atoms): 148 s on 16 vCPUs (AMD EPYC).", "RPBE single point on a slab in our DFT code, with a search for lower electronic states (118 atoms): 116 s on 16 vCPUs (AMD EPYC).", "rev-vdW-DF2 search for a saddle and its ends in our DFT code, with the learned potential PET-MAD choosing the steps (155 atoms): 2,155 s on 16 vCPUs (AMD EPYC).", "rev-vdW-DF2 single point on a slab in our DFT code, with a search for lower electronic states (155 atoms): 1,027 s on 32 vCPUs (Intel Xeon).", "optB88-vdW single point on a slab in our DFT code, with a search for lower electronic states (155 atoms): 570 s on 32 vCPUs (AMD EPYC).", "RPBE single point on a slab in our DFT code, with a search for lower electronic states (155 atoms): 378 s on 32 vCPUs (AMD EPYC).", "rev-vdW-DF2 force constants of an adsorbate by finite differences in our DFT code, 7 runs (155 atoms): 2,702 to 9,991 s each on 16 vCPUs (AMD EPYC, Intel Xeon)."]}